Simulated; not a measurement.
{"title": "The residual resistivity of Co (hcp) with C between the sites, 6.2 for each 100 of all its sites", "composition, at.%": {"Co": 94.1, "C": 5.9}, "the perfect crystal": "Co (hcp), P6_3/mmc (194)", "series": ["The residual resistivity of Co (hcp) with C between the sites", "The residual resistivity of Co (hcp) with defects, about 6 for each 100 of all the crystal's sites", "The residual resistivity of conductors with C between the sites, about 6 for each 100 of all the crystal's sites"], "method": "The Kubo–Greenwood formula, summed by our own script on the levels and velocities of plane-wave PAW DFT in VASP 6.6.1, in PBEsol, r²SCAN and LDA, all on structures that PBEsol relaxed at 520 eV on 2×2×2 k-points. Each method has one self-consistent run on each cell, on 8 other inequivalent k-points, at 400 eV, with a Gaussian smearing of 0.1 eV and the PBE PAW datasets C and Co. The moments are collinear and began parallel, but were free to turn over, and no other magnetic order was tried. Each spin's resistivity is fitted alone, and the two are combined in parallel, as if no spin flipped. PBEsol comes first, since r²SCAN tends to overestimate metals' moments. A periodic cell conducts perfectly by itself, so each one's conductivity, as a mean over directions, was summed with an added scattering rate η of 0.1 to 0.5 eV (a Lorentzian's half width), and fitted to 1/(ρ + aη) + cη. The result is the cells' mean ρ, and the extrapolation is our own. The atoms are at rest, so it leaves out phonons, as well as grain boundaries, surfaces, spin–orbit coupling and localisation beyond the cell.", "structures found by": "Three supercells of different shapes each had 192 Co sites. In each, 12 C atoms were put at random, but at least 2.45 Å apart, on images of one place. That place is the lowest that the learned potential PET-MAD found for a lone one, by relaxing it from 4 holes and points between neighbours. Each cell was shaken and relaxed on PET-MAD, and PBEsol then relaxed its atoms and its cell. The disorder is frozen in, and wasn't annealed. We didn't calculate whether the crystal would hold so much, or would hold it in this form, so a real film may instead have other defects, clusters or a second phase.", "our tests": "We compared about 680 of our results with about 3 defects for each 100 sites, in PBEsol, with the dilute limit by another method and program, which they needn't match exactly. In hosts with ample carriers, about 530 defects with no spin gave a median of 0.99 times that limit, with four fifths between 0.78 and 1.22 times, and all between 0.3 and 2.5. Another 70 weak scatterers, whose limit is under 5 µΩ·cm, gave 0.8 to 2.3 times, and 34 that were run with spin 0.2 to 1.9. In semimetals and other hosts with few carriers, 46 gave 0.1 to 3.3 times. That leaves out the cases that we call unresolved and ten whose guests lay in another place, and no larger amount was compared. The functionals share these errors, so their spread is no bound on them.", "lab check": "This method narrowly passed its lab check on crystals. r²SCAN (or PBEsol, for three with moments) was off by a factor of 1.32 on average, where our limit for passing is 1.35, against the measured residual resistivities of 21 crystals with 2 to 26% of vacancies or solutes. It gave 0.6 to 1.3 times the measured value, but 3.5 times for one nitride whose perfect crystal is unstable. It put in the right order all ten pairs that differ only in amount, and whose measured values differ by over 20%. None had interstitials or exchanged atoms, and none was of NiAl, TiN, Ru, Mo, Rh or Ir.", "doubts": ["Its moments began parallel, and its electrons' spins never flip. Unaligned moments or spin–orbit coupling could raise the value. r²SCAN tends to overestimate metals' moments.", "Some of these results are doubtful; see the notes after them."], "results": {"PBEsol": {"the residual resistivity, in µΩ·cm": 28.3, "the same from each cell alone, µΩ·cm": [29.4, 29.6, 25.8], "the same from η of 0.2 to 0.6 eV, µΩ·cm": 31.3, "the same for each spin alone, along the starting moments and against them, as a mean over the cells with spin, µΩ·cm": [44, 78], "the same for the perfect crystal, which should give zero, µΩ·cm": 0.3, "the perfect crystal's for each spin alone, µΩ·cm": [0.3, 3.0], "states at the Fermi level, per eV and atom": 0.88, "the perfect crystal's states there": 0.84, "mean and largest size of an atom's moment, μB": [1.38, 1.75], "each cell's net moment and the sum of its atoms' moments' sizes, μB": [[278.6, 280.3], [279.6, 281.3], [279.2, 280.9]]}, "r²SCAN": {"the residual resistivity, in µΩ·cm": 39.8, "the same from each cell alone, µΩ·cm": [36.3, 41.1, 42.0], "the same from η of 0.2 to 0.6 eV, µΩ·cm": 42.8, "the same for each spin alone, along the starting moments and against them, as a mean over the cells with spin, µΩ·cm": [69, 95], "the same for the perfect crystal, which should give zero, µΩ·cm": 0.0, "the perfect crystal's for each spin alone, µΩ·cm": [0.0, 4.3], "states at the Fermi level, per eV and atom": 0.76, "the perfect crystal's states there": 0.76, "mean and largest size of an atom's moment, μB": [1.61, 2.0], "each cell's net moment and the sum of its atoms' moments' sizes, μB": [[325.4, 327.5], [325.1, 327.2], [325.6, 327.6]]}, "LDA": {"the residual resistivity, in µΩ·cm": 26.8, "the same from each cell alone, µΩ·cm": [26.4, 26.5, 27.5], "the same from η of 0.2 to 0.6 eV, µΩ·cm": 30.5, "the same for each spin alone, along the starting moments and against them, as a mean over the cells with spin, µΩ·cm": [42, 74], "the same for the perfect crystal, which should give zero, µΩ·cm": 0.6, "the perfect crystal's for each spin alone, µΩ·cm": [0.8, 2.5], "states at the Fermi level, per eV and atom": 0.9, "the perfect crystal's states there": 0.88, "mean and largest size of an atom's moment, μB": [1.31, 1.66], "each cell's net moment and the sum of its atoms' moments' sizes, μB": [[265.9, 267.4], [266.2, 267.7], [265.6, 267.1]]}}, "the methods' range, as % of their mean": 41, "the resistivity over the number of defects for each 100 of all the sites, µΩ·cm": {"PBEsol": 4.5, "r²SCAN": 6.4, "LDA": 4.3}, "each element's rough share of the states at the Fermi level within the atoms' spheres, in PBEsol, %": {"Co": 100, "C": 0}, "the relaxed cells, in PBEsol": {"density, g/cm³": 9.24, "the perfect crystal's density, g/cm³": 9.47, "swelling over the perfect crystal with as many sites, % by volume (unsure by 0.5 points or more)": 3.8, "a guest's mean number of host atoms within 1.25 times its distance from the second nearest": {"Co": 6.0}, "the largest principal strain of any cell against the perfect crystal, at equal volumes, % (unsure by up to 2 points)": 0.2, "rms move of the atoms from their sites, Å": 0.07, "shortest and typical distance from an atom of the first element to the nearest of the second, Å": {"C–C": [2.61, 3.14], "C–Co": [1.8, 1.82], "Co–Co": [2.33, 2.4]}}, "the first cell": {"vectors, Å": [[11.17, 2.153, 4.02], [4.967, -0.004, -12.066], [-2.48, 12.9, 0.005]], "atoms, Å": [["C", 13.63, 6.36, -4.01], ["C", 11.12, 10.84, -8.08], ["C", 8.68, 6.49, -4.02], ["C", 3.78, 6.5, -8.01], ["C", 12.47, 8.52, -8.09], ["C", 7.43, 4.2, -4.0], ["C", 1.25, 2.12, -4.0], ["C", 1.26, 6.48, 0.01], ["C", 2.51, 8.65, -10.04], ["C", 2.49, 8.63, -4.02], ["C", 4.96, 12.91, -2.02], ["C", 11.17, 2.14, -8.05], ["Co", 4.98, 1.41, -11.06], ["Co", 6.21, 0.7, -9.06], ["Co", 1.22, 3.65, -2.97], ["Co", 2.49, 2.86, -0.98], ["Co", 6.22, 3.53, -11.05], ["Co", 7.46, 2.84, -9.06], ["Co", 4.93, 5.66, -11.05], ["Co", 6.26, 4.98, -9.05], ["Co", 3.81, 7.89, -11.11], ["Co", 5.08, 7.19, -9.08], ["Co", 3.81, 3.5, -6.99], ["Co", 4.97, 2.83, -5.01], ["Co", 3.73, 3.59, -2.98], ["Co", 4.93, 2.85, -0.97], ["Co", 3.71, 3.59, 1.0], ["Co", 9.87, 2.89, -9.11], ["Co", 2.44, 5.73, -6.94], ["Co", 3.73, 5.01, -4.98], ["Co", 2.48, 5.71, -2.99], ["Co", 3.74, 5.0, -1.0], ["Co", 2.56, 5.71, 1.06], ["Co", 8.71, 5.0, -9.05], ["Co", 1.16, 7.87, -2.99], ["Co", 2.57, 7.2, -1.05], ["Co", 6.26, 7.99, -11.03], ["Co", 7.48, 7.18, -9.04], ["Co", -0.03, 10.07, -3.01], ["Co", 1.24, 9.36, -1.01], ["Co", 5.0, 10.07, -11.07], ["Co", 6.22, 9.35, -9.04], ["Co", 3.74, 12.2, -11.06], ["Co", 4.97, 11.48, -9.05], ["Co", 6.22, 3.55, -7.07], ["Co", 7.47, 2.78, -5.15], ["Co", 6.12, 3.55, -2.91], ["Co", 7.44, 2.88, -0.97], ["Co", 6.19, 3.59, 0.99], ["Co", 12.47, 2.89, -9.11], ["Co", 5.08, 5.7, -6.99], ["Co", 6.13, 5.01, -5.03], ["Co", 4.94, 5.75, -2.99], ["Co", 6.17, 5.01, -0.95], ["Co", 4.97, 5.73, 1.01], ["Co", 11.17, 5.02, -9.07], ["Co", 3.73, 7.98, -6.95], ["Co", 4.99, 7.17, -5.01], ["Co", 3.8, 7.87, -2.98], ["Co", 4.98, 7.17, -0.99], ["Co", 3.76, 7.91, 1.01], ["Co", 9.92, 7.14, -9.07], ["Co", 2.48, 10.07, -7.03], ["Co", 3.8, 9.41, -5.04], ["Co", 2.47, 10.12, -2.95], ["Co", 3.74, 9.33, -0.99], ["Co", 2.49, 10.07, 1.01], ["Co", 8.66, 9.31, -9.06], ["Co", 1.25, 12.19, -7.03], ["Co", 2.47, 11.5, -5.05], ["Co", 1.23, 12.19, -3.01], ["Co", 2.45, 11.48, -0.99], ["Co", 1.24, 12.19, 1.02], ["Co", 7.44, 11.47, -9.05], ["Co", 2.54, 1.39, -2.94], ["Co", 3.73, 0.7, -0.98], ["Co", 7.46, 1.43, -11.06], ["Co", 6.19, 13.6, -9.06], ["Co", 8.68, 3.57, -7.09], ["Co", 9.95, 2.84, -5.02], ["Co", 8.76, 3.52, -2.94], ["Co", 9.93, 2.84, -0.98], ["Co", 8.69, 3.58, 1.0], ["Co", 9.93, 2.85, 3.04], ["Co", 7.47, 5.73, -7.06], ["Co", 8.74, 4.97, -5.11], ["Co", 7.38, 5.75, -2.93], ["Co", 8.68, 5.02, -0.97], ["Co", 7.44, 5.71, 0.98], ["Co", 8.69, 4.99, 3.01], ["Co", 6.22, 7.92, -7.05], ["Co", 7.38, 7.23, -5.09], ["Co", 6.2, 7.91, -3.0], ["Co", 7.44, 7.18, -0.97], ["Co", 6.2, 7.87, 0.96], ["Co", 7.45, 7.06, 2.92], ["Co", 4.99, 10.07, -7.03], ["Co", 6.2, 9.33, -5.02], ["Co", 5.0, 10.04, -3.01], ["Co", 6.2, 9.31, -1.01], ["Co", 4.95, 10.03, 0.97], ["Co", 11.12, 9.29, -9.14], ["Co", 3.73, 12.18, -7.04], ["Co", 4.98, 11.48, -5.04], ["Co", 3.66, 12.17, -3.08], ["Co", 4.97, 11.41, -0.96], ["Co", 3.69, 12.19, 0.97], ["Co", 9.84, 11.5, -9.14], ["Co", 4.98, 1.41, -7.04], ["Co", 6.2, 0.72, -5.05], ["Co", 4.93, 1.44, -3.02], ["Co", 3.66, 13.67, -0.95], ["Co", 4.94, 1.43, 1.01], ["Co", 8.67, 13.55, -9.11], ["Co", 11.17, 3.65, -6.99], ["Co", 12.43, 2.86, -5.01], ["Co", 11.17, 3.57, -3.02], ["Co", 12.41, 2.79, -1.06], ["Co", 11.11, 3.54, 1.08], ["Co", 1.25, 0.71, -0.98], ["Co", 9.95, 5.73, -7.08], ["Co", 11.17, 4.99, -5.03], ["Co", 9.99, 5.71, -2.97], ["Co", 11.07, 5.03, -0.98], ["Co", 9.89, 5.74, 1.02], ["Co", -0.01, 2.84, -0.98], ["Co", 8.68, 7.9, -7.07], ["Co", 9.98, 7.2, -5.07], ["Co", 8.68, 7.96, -2.95], ["Co", 9.92, 7.18, -0.98], ["Co", 8.69, 7.88, 0.98], ["Co", 9.94, 7.12, 2.98], ["Co", 7.44, 10.03, -7.04], ["Co", 8.67, 9.35, -5.01], ["Co", 7.45, 10.05, -3.01], ["Co", 8.67, 9.34, -1.0], ["Co", 7.44, 10.05, 0.97], ["Co", 8.77, 9.34, 2.91], ["Co", 6.2, 12.18, -7.04], ["Co", 7.46, 11.46, -5.04], ["Co", 6.27, 12.17, -3.07], ["Co", 7.46, 11.46, -1.01], ["Co", 6.21, 12.2, 0.99], ["Co", 7.5, 11.54, 2.93], ["Co", 7.44, 1.39, -7.09], ["Co", 6.22, 13.61, -5.04], ["Co", 7.45, 1.49, -3.08], ["Co", 6.27, 13.66, -0.95], ["Co", 7.45, 1.44, 1.0], ["Co", 6.23, 13.64, 3.01], ["Co", 13.69, 3.56, -7.06], ["Co", 3.74, 0.7, -9.05], ["Co", 13.67, 3.54, -3.02], ["Co", 3.75, 0.7, -5.03], ["Co", 12.42, 5.68, -7.06], ["Co", 13.67, 4.91, -5.1], ["Co", 12.35, 5.68, -2.94], ["Co", 2.56, 2.88, -5.03], ["Co", 11.1, 7.82, -7.05], ["Co", 12.34, 7.16, -5.07], ["Co", 11.16, 7.91, -2.99], ["Co", 1.21, 5.03, -4.99], ["Co", 11.14, 7.89, 1.0], ["Co", 1.25, 4.93, -1.01], ["Co", 9.84, 10.03, -6.98], ["Co", 11.12, 9.31, -4.98], ["Co", 9.91, 10.06, -3.0], ["Co", 11.12, 9.31, -1.01], ["Co", 9.92, 10.06, 0.95], ["Co", -0.05, 7.2, -1.07], ["Co", 8.66, 12.17, -7.02], ["Co", 9.92, 11.49, -5.0], ["Co", 8.69, 12.18, -3.02], ["Co", 9.92, 11.49, -1.01], ["Co", 8.69, 12.2, 0.97], ["Co", -1.22, 9.35, -1.03], ["Co", 9.87, 1.39, -6.99], ["Co", 8.69, 13.6, -5.01], ["Co", 7.48, 14.33, -3.02], ["Co", 8.69, 13.62, -1.01], ["Co", 7.45, 14.33, 1.02], ["Co", 8.71, 13.65, 3.0], ["Co", 14.91, 5.69, -7.08], ["Co", 5.0, 2.82, -9.06], ["Co", 13.73, 7.78, -7.03], ["Co", 3.82, 4.96, -9.07], ["Co", 12.38, 10.02, -7.03], ["Co", 2.4, 7.15, -9.0], ["Co", 12.36, 10.06, -2.98], ["Co", 2.47, 7.09, -5.01], ["Co", 11.14, 12.28, -6.97], ["Co", 12.36, 11.52, -4.93], ["Co", 11.15, 12.22, -3.0], ["Co", 1.17, 9.36, -5.07], ["Co", 9.99, 14.32, -6.97], ["Co", 11.18, 13.64, -4.98], ["Co", 9.93, 14.32, -3.02], ["Co", 0.0, 11.48, -5.02], ["Co", 9.92, 14.31, 1.01], ["Co", 0.0, 11.48, -1.0], ["Co", 13.7, 12.29, -7.1], ["Co", 3.8, 9.4, -8.99], ["Co", 12.43, 14.34, -7.02], ["Co", 2.49, 11.5, -9.03]]}, "notes_on_the_results": {"doubts": ["The methods differ by over 30%."]}, "run_times": ["relaxations with the learned potential PET-MAD, and not DFT, 5 runs (57 to 204 atoms): 22 to 40 s each on 4 vCPUs (AMD EPYC, Intel Xeon).", "PBEsol test for moments, in VASP, 4 runs (192 to 204 atoms): 2,070 to 2,975 s each on 32 vCPUs (AMD EPYC, Intel Xeon).", "PBEsol relaxation, in VASP, 7 runs (192 to 204 atoms): 1,416 to 9,385 s each on 32 vCPUs (AMD EPYC).", "r²SCAN single point with optical matrix elements, in VASP, 6 runs (192 to 204 atoms): 5,878 to 14,699 s each on 32 vCPUs (AMD EPYC, Intel Xeon).", "PBEsol single point with optical matrix elements, in VASP, 6 runs (192 to 204 atoms): 4,151 to 8,701 s each on 32 vCPUs (AMD EPYC, Intel Xeon).", "LDA single point with optical matrix elements, in VASP, 6 runs (192 to 204 atoms): 5,958 to 9,853 s each on 32 vCPUs (AMD EPYC, Intel Xeon)."]}